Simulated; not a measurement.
{"reaction": "CaEt2 → CaHEt + C2H4", "what": "β-Hydride elimination from Et in diethylcalcium, in the gas", "ligands": {"Et": "ethyl"}, "about": "Each species is calculated as one uncharged molecule in vacuum, in its lowest form found, whatever its form in a real solid, liquid or vapour. Molecules are chosen to fill series, and some have never been made.", "series": ["β-Hydride elimination from Et in MEt2, in the gas", "β-Hydride elimination from X in CaX2, in the gas"], "method": {"program": "The DFT code, in Gaussian basis sets, with all electrons and scalar relativity (X2C).", "structures": "Shapes, conformers and spins were searched with the learned potential OrbMol-v2. The lowest few of each spin were then relaxed in PBE0-D3(BJ), which also gave the harmonic vibrations. That used x2c-TZVPPall on C and H, and the energies' basis on other atoms.", "energies": "Single points on those structures, each with a search for lower electronic states, in x2c-TZVPPall (quadruple zeta from K on) with added diffuse functions, and with no counterpoise correction. Open shells are unrestricted, and so is a singlet where that lowers it. Each species has the spin that is lowest in ωB97M-V, which is the main method. ωB97M(2) is a double hybrid.", "CCSD(T)": "On restricted Hartree–Fock orbitals, in x2c-TZVPPall, plus MP2's change on going to x2c-QZVPPall with added diffuse functions. Hf to Hg instead have cc-pwCVTZ-PP and cc-pwCVQZ-PP, with core potentials. The valence is correlated, with any shells just under it, and the rest is frozen. It isn't extrapolated to a complete basis.", "thermal_terms": "An ideal gas at 1 bar, of rigid rotors with PBE0-D3(BJ)'s unscaled harmonic vibrations. The entropy of modes under about 100 cm⁻¹ is damped by Grimme's formula. Only one conformer counts, so entropies and free energies of floppy molecules are rough. All the methods share these terms, and the spin–orbit shift.", "charges_and_bond_orders": "Intrinsic charges and spin populations come from the DFT code's own form of intrinsic atomic orbitals, and bond orders are Wiberg–Mayer indices in similar orbitals.", "spin_orbit_coupling": "Only degenerate radicals' first-order lowering is counted, from their PBE0 orbitals, or for a free atom from the DFT code's built-in PBE atom."}, "check_against_measurements": "This kind of step is unchecked, as the check had no such case. On 16 measured enthalpies of reductive elimination (of H2, CH4, SiH4 or a halogen, mostly from groups 13 and 14), ωB97M-V is off by a mean of 11 kJ/mol (3.7%), and passes the marks that were set beforehand.", "check_of_the_search": "Of 139 random reactions that were searched again, with 2.5 times the effort and other random starts, 0 of 263 species and 2 of 32 saddles came out over 4 kJ/mol lower. The largest fall in a barrier was 41 kJ/mol (13%). The reaction enthalpies moved by a mean of 0.1 kJ/mol (0.04%). That leaves out 1 whose repeat hadn't ended.", "products_less_reactants": {"enthalpy_at_298_K_kJ_per_mol": {"ωB97M-V": 84.3, "PBE0-D3(BJ)": 102.2, "r²SCAN-D4": 99.8, "ωB97M(2)": 86.9, "CCSD(T)": 87.7}, "agreement": "The 5 values agree on its sign. They span 18 kJ/mol, or 21% of ωB97M-V's.", "its_parts_kJ_per_mol": {"ωB97M-V electronic energy": 100.7, "spin–orbit shift": 0.0, "PBE0-D3(BJ) zero-point energy": -17.5, "heating to 298 K": 1.0}, "PBE0-D3(BJ)_entropy_at_298_K_J_per_mol_K": 142, "ωB97M-V_Gibbs_energy_at_1_bar_kJ_per_mol": {"298 K": 42, "500 K": 10, "700 K": -22}, "D3(BJ)_dispersion's_part_of_PBE0's_value_kJ_per_mol": 7.3}, "barrier": {"path": "One step, in the reactant's spin, in which a hydrogen moves from the ligand's β carbon to the centre, through a four-membered ring. No other mechanism was searched, and one may be faster.", "search": "It's the lowest found in 24 tries with the learned potential OrbMol-v2, refined in PBE0-D3(BJ). It was followed downhill to both sides in PBE0-D3(BJ) too.", "check_against_measurements": "This reaction counts as unchecked, as the check had too few cases like it. A check on 9 measured activation energies (of β-hydride elimination from alkyls of B, Al and Ga, and of the decay of SiH4, Si2H6 and GeH4) missed its marks, as only 5 gave a saddle in PBE0. With ωB97M-V added for such saddles, 9 of the same cases give one, and ωB97M-V is off by a mean of 10 kJ/mol (6.3%), and most on Si2H6, whose saddle lies under its products. Its changes between like molecules are 83% off, and too few are clear for a verdict.", "notes": ["In enthalpy the saddle lies below the separate products, so parting those takes more than this barrier."], "from_the_separate_reactants_to_the_saddle_without_tunnelling": {"enthalpy_at_298_K_kJ_per_mol": {"ωB97M-V": 73.6, "PBE0-D3(BJ)": 75.1, "r²SCAN-D4": 67.0, "ωB97M(2)": 77.1, "CCSD(T)": 75.3}, "agreement": "The 5 values agree on its sign. They span 10 kJ/mol, or 14% of ωB97M-V's.", "its_parts_kJ_per_mol": {"ωB97M-V electronic energy": 88.5, "spin–orbit shift": 0.0, "PBE0-D3(BJ) zero-point energy": -13.7, "heating to 298 K": -1.2}, "PBE0-D3(BJ)_entropy_at_298_K_J_per_mol_K": -2, "ωB97M-V_Gibbs_energy_at_1_bar_kJ_per_mol": {"298 K": 74, "500 K": 74, "700 K": 74}, "D3(BJ)_dispersion's_part_of_PBE0's_value_kJ_per_mol": 0.6}, "saddle_in_PBE0-D3(BJ)": {"imaginary_wavenumber_cm⁻¹": 447, "breaking": [{"bond": "C–H", "length_Å": 1.973, "order": 0.28}, {"bond": "Ca–C", "length_Å": 2.593, "order": 0.11}], "forming": [{"bond": "Ca–H", "length_Å": 2.065, "order": 0.25}], "moving_hydrogen's_intrinsic_charge_e": -0.61, "centre's_intrinsic_charge_e": 1.78, "atoms_Å": "Ca 0.000 0.000 0.000; C -2.145 -0.977 -1.483; C -2.149 -1.437 -0.201; H -2.784 -0.163 -1.795; H -0.695 0.286 -1.923; H -1.739 -1.566 -2.294; H -1.690 -2.386 0.058; H -2.753 -0.959 0.565; C 1.116 0.869 2.320; C 1.852 -0.154 1.447; H 1.216 1.890 1.927; H 0.018 0.684 2.396; H 1.420 0.928 3.373; H 1.973 -1.092 2.002; H 2.860 0.210 1.229"}}, "rates": {"method": "Transition-state theory for this one path, with no tunnelling or recrossing. It's capped where the step or its reverse would outrun the collisions of hard spheres 5 Å across. It's the forward rate alone, in the high-pressure limit, so a small molecule at a reactor's pressure can be far slower, and a surface far faster. The rates aren't checked against measurements, and an error of 10 kJ/mol changes one 8-fold at 300 °C. The methods share their entropies, whose error can be tenfold too, and isn't in the spread.", "200 °C": {"log10_of_the_rate_per_s": {"ωB97M-V": 4.8, "PBE0-D3(BJ)": 4.6, "r²SCAN-D4": 5.5, "ωB97M(2)": 4.4, "CCSD(T)": 4.6}, "spread_across_methods_in_powers_of_ten": 1.1, "in_ωB97M-V": {"set_by": "the saddle", "ΔH_kJ_per_mol": 74, "log10_of_the_prefactor_of_exp(−ΔH/RT)_per_s": 12.9}}, "300 °C": {"log10_of_the_rate_per_s": {"ωB97M-V": 6.3, "PBE0-D3(BJ)": 6.2, "r²SCAN-D4": 6.9, "ωB97M(2)": 6.0, "CCSD(T)": 6.2}, "spread_across_methods_in_powers_of_ten": 0.9, "in_ωB97M-V": {"set_by": "the saddle", "ΔH_kJ_per_mol": 74, "log10_of_the_prefactor_of_exp(−ΔH/RT)_per_s": 13.0}}, "400 °C": {"log10_of_the_rate_per_s": {"ωB97M-V": 7.4, "PBE0-D3(BJ)": 7.3, "r²SCAN-D4": 7.9, "ωB97M(2)": 7.1, "CCSD(T)": 7.3}, "spread_across_methods_in_powers_of_ten": 0.8, "in_ωB97M-V": {"set_by": "the saddle", "ΔH_kJ_per_mol": 74, "log10_of_the_prefactor_of_exp(−ΔH/RT)_per_s": 13.1}}}, "species": [{"species": "CaEt2", "name": "diethylcalcium", "formula": "C4H10Ca", "spin": "singlet", "starts_relaxed": {"by the learned potential": 32, "by DFT, until clearly higher": 3}, "in_PBE0-D3(BJ)": {"bonds_to_the_centre": [{"ligand": "Et", "count": 2, "distances_Å": {"Ca–C": 2.344}, "bond_order": 0.42, "relaxed_force_constant_N_per_m": 116, "ligand's_intrinsic_charge_e": -0.86}], "angles_degrees": {"C–Ca–C": [124]}, "centre's_charge_e": {"intrinsic": 1.72, "Bader": 1.49}, "dipole_moment_D": 4.5, "highest_filled_level_eV": -4.82, "orbital_gap_eV": 3.41, "zero_point_energy_kJ_per_mol": 323.1, "entropy_at_298_K_J_per_mol_K": 399, "strongest_harmonic_infrared_bands_[cm⁻¹,km/mol]": [[461, 176], [2880, 130], [2989, 140], [3037, 124], [3088, 86]], "atoms_Å": "Ca 0.000 0.000 0.000; C -1.195 -1.708 -1.771; C -1.738 -1.535 -0.348; H -1.470 -0.863 -2.420; H -0.088 -1.779 -1.810; H -1.524 -2.607 -2.309; H -1.632 -2.474 0.206; H -2.806 -1.304 -0.380; C 1.562 -0.346 2.221; C 2.118 -0.589 0.814; H 1.502 0.726 2.458; H 0.537 -0.750 2.361; H 2.124 -0.797 3.049; H 2.370 -1.648 0.692; H 3.044 -0.025 0.675"}}, {"species": "CaHEt", "name": "ethylhydridocalcium", "formula": "C2H6Ca", "spin": "singlet", "starts_relaxed": {"by the learned potential": 24, "by DFT, until clearly higher": 1}, "in_PBE0-D3(BJ)": {"bonds_to_the_centre": [{"ligand": "H", "count": 1, "distances_Å": {"Ca–H": 2.024}, "bond_order": 0.55, "relaxed_force_constant_N_per_m": 91, "ligand's_intrinsic_charge_e": -0.7}, {"ligand": "Et", "count": 1, "distances_Å": {"Ca–C": 2.332}, "bond_order": 0.41, "relaxed_force_constant_N_per_m": 121, "ligand's_intrinsic_charge_e": -0.88}], "angles_degrees": {"C–Ca–H": [128]}, "centre's_charge_e": {"intrinsic": 1.58, "Bader": 1.49}, "dipole_moment_D": 4.61, "highest_filled_level_eV": -5.18, "orbital_gap_eV": 3.68, "zero_point_energy_kJ_per_mol": 171.5, "entropy_at_298_K_J_per_mol_K": 323, "strongest_harmonic_infrared_bands_[cm⁻¹,km/mol]": [[232, 274], [397, 81], [459, 94], [1274, 446], [3013, 61]], "atoms_Å": "Ca 0.000 0.000 0.000; H 0.701 1.430 1.249; C 0.082 -2.247 1.559; C -1.048 -2.008 0.556; H 0.502 -1.311 1.997; H 0.932 -2.763 1.095; H -0.184 -2.834 2.446; H -1.184 -2.879 -0.088; H -1.996 -1.854 1.085"}}, {"species": "C2H4", "name": "ethylene", "formula": "C2H4", "smiles": "C=C", "spin": "singlet"}], "run_times": ["search over shapes, conformers and spins, with the learned potential OrbMol-v2, 3 runs (6 to 15 atoms): 14 to 44 s each on 4 vCPUs (AMD EPYC).", "PBE0-D3(BJ) relaxations and vibrations, in the DFT code, 3 runs (6 to 15 atoms): 10 to 202 s each on 4 vCPUs (AMD EPYC).", "single points in four functionals, with PBE0's charges and bond orders, in the DFT code, 4 runs (6 to 15 atoms): 17 to 133 s each on 4 vCPUs (AMD EPYC).", "CCSD(T) in a triple-zeta basis, and MP2 in a quadruple-zeta one, in the DFT code, 2 runs (15 atoms): 37 to 45 s each on 16 vCPUs (AMD EPYC).", "CCSD(T) in a triple-zeta basis, and MP2 in a quadruple-zeta one, in the DFT code (9 atoms): 15 s on 8 vCPUs (AMD EPYC).", "CCSD(T) in a triple-zeta basis, and MP2 in a quadruple-zeta one, in the DFT code (6 atoms): 5 s on 4 vCPUs (AMD EPYC).", "search for the saddle point, with the learned potential OrbMol-v2 (15 atoms): 196 s on 4 vCPUs (AMD EPYC).", "PBE0-D3(BJ) saddle search and vibrations, in the DFT code (15 atoms): 383 s on 4 vCPUs (AMD EPYC)."]}